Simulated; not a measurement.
{"formula": "Rb2TeCl2F4", "space_group": "I4/mmm", "property": "orbital make-up of the electronic states", "method": {"name": "r²SCAN+rVV10, with Löwdin's projections of the states", "program": "our DFT code", "known_error": "In our tests on 61 crystals, our DFT code and VASP agreed within 0.05 eV on a centre and 1 point on a share nine times in ten, but another choice of orbitals often changes a share by 10 to 60% of itself, and typically moves a centre by 0.1 eV, or by 0.3 for an early metal's d and 0.7 for a metal's p."}, "notes": ["Our DFT code projects the states on free atoms' orbitals, made orthogonal by Löwdin's method, and our own script averages over energy, so counts and shares are approximate.", "A shell's centre is the mean energy of the middle 80% of its filled states, over all its element's atoms, and its marks are the means around their 10% and 90% points. Its count includes its share of the bonds, so a formally empty shell has one too.", "What a shell has below the lowest energy that is counted, as in the 2s bands of N, O and F, is left out, so its count can be short.", "Energies are from the valence-band top, and states are counted down to −12 eV, or −17 for Rb 4p and Te 5s. A shell may have gaps between its marks, so its centre is a mean and needn't be a level. Weight in a distant band can pull a mark far out, and the centre too.", "The shares of the highest filled and the lowest empty state are means over any states that are degenerate with them. Those within 0.3 eV can differ, since a flatter band nearby can outweigh that state.", "The rest of the states lies in shells that aren't named, such as most elements' outer s, or in no orbital, as between the atoms. Most metals' empty p shells aren't projected on, so their neighbours' counts and shares take in part of that weight.", "These states are calculated without spin–orbit coupling, which would split Rb 4p and Te 5p.", "The remaining notes are on the crystal's structure and ground state.", "The gap of a halide in r²SCAN+rVV10 is typically 25 to 35% too narrow, by our tests.", "With spin–orbit coupling a gap in r²SCAN+rVV10 is usually too narrow, so it needn't be nearer the real one than the gap without."], "values": {"filled_shells": {"Rb 4p": {"electrons_per_atom": 6.0, "centre_eV": -9.13, "lower_mark_eV": -9.2, "upper_mark_eV": -9.0}, "Te 5s": {"electrons_per_atom": 1.8, "centre_eV": -8.61, "lower_mark_eV": -12.5, "upper_mark_eV": -0.2}, "Te 5p": {"electrons_per_atom": 1.6, "centre_eV": -5.72, "lower_mark_eV": -6.2, "upper_mark_eV": -4.4}, "Cl 3p": {"electrons_per_atom": 5.5, "centre_eV": -2.19, "lower_mark_eV": -3.8, "upper_mark_eV": -1.4}, "F 2p": {"electrons_per_atom": 5.6, "centre_eV": -3.95, "lower_mark_eV": -6.2, "upper_mark_eV": -2.8}}, "shares_within_0.3_eV_of_the_valence_band_top_percent": {"Cl 3p": 39, "F 2p": 35, "Te 5s": 24, "the rest": 2}, "shares_within_0.3_eV_of_the_conduction_band_bottom_percent": {"Te 5p": 54, "Cl 3p": 31, "F 2p": 6, "the rest": 9}, "shares_of_the_highest_filled_state_percent": {"Cl 3p": 39, "F 2p": 36, "Te 5s": 24, "the rest": 1}, "shares_of_the_lowest_empty_state_percent": {"Te 5p": 55, "Cl 3p": 30, "F 2p": 6, "the rest": 9}}, "structure": {"cell": {"a": 7.095, "c": 9.332}, "sites": [["Rb", "4d", 0, 0.5, 0.25], ["Te", "2a", 0, 0, 0], ["Cl", "4e", 0, 0, 0.2793], ["F", "8i", 0.2897, 0, 0]], "relaxed_in": "r²SCAN+rVV10", "starting_structure": "a calculated one, made by putting other elements into a structure from the Materials Project or the Crystallography Open Database and relaxing it with the learned potential PET-OMat"}, "ground_state": {"method": "r²SCAN+rVV10", "program": "our DFT code", "energy_above_hull_meV_per_atom": 88, "magnetic_order": "none"}, "notes_on_the_results": {"notes": ["The highest energy at which Rb 4p holds most of the states is −8.91 eV, and the next band begins 2.55 eV above that."]}, "run_times": {"this_property": ["Our DFT code, r²SCAN+rVV10 single point with density of states (9 atoms, 5×5×5 k-mesh, 11×11×11 k-mesh for the density of states): 19 s on 16 vCPUs (Intel Xeon)."]}}